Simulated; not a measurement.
{"formula": "NbGe", "space_group": "P2_12_12_1", "property": "Bader charges", "method": {"name": "r²SCAN, with Bader's analysis of the density", "program": "our DFT code", "known_error": "In our tests on over 100 crystals, our DFT code's and VASP's mean charges of an element differed by 0.01 e in the median, and by about 0.3 e at most, in perchlorates, where our DFT code's match a calculation with all the electrons."}, "notes": ["Sites are numbered by element in the order of the structure's list, and are given only where an element's atoms differ by 0.05 e or more.", "A Bader charge is not an oxidation state: in a salt it's usually smaller, and in an alloy it also counts how the atoms share the space.", "Our own script averages the atoms' charges, and gives any maximum of the density on a bond between two like atoms of a non-metal or metalloid to those atoms.", "Electrons between the atoms, as in an electride, count as an atom's unless the density has a maximum there."], "structure": {"cell": {"a": 5.097, "b": 5.65, "c": 9.393}, "sites": [["Nb", "4a", 0.1052, 0.1039, 0.221], ["Nb", "4a", 0.1307, 0.3835, 0.5472], ["Ge", "4a", 0.1034, 0.5374, 0.8059], ["Ge", "4a", 0.1532, 0.8895, 0.4684]], "relaxed_in": "r²SCAN", "starting_structure": "a calculated one from the Alexandria database"}, "values": {"mean_charges_e": {"Nb": 0.84, "Ge": -0.84}, "charges_of_unlike_sites_e": {"Ge1": -0.9, "Ge2": -0.78}, "mean_basin_volumes_Å3": {"Nb": 15.6, "Ge": 18.2}}, "ground_state": {"method": "r²SCAN", "program": "our DFT code", "energy_above_hull_meV_per_atom": 73, "magnetic_order": "none"}, "run_times": {"this_property": ["Our DFT code, r²SCAN single point with Bader charges (16 atoms, 336 k-points): 33 s on 16 vCPUs (AMD EPYC)."]}}